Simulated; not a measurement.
{"formula": "Bi2MoO6", "space_group": "Cmce", "property": "pair of antisites", "of": {"defect": "Bi and Mo on each other's sites", "charge": 0}, "method": {"name": "r²SCAN supercell, relaxed in a fixed cell", "program": "dft", "known_error": "It wasn't checked against measurement; in seven tests a larger cell changed it by up to 0.34 eV, and may change it by more where the two atoms aren't neighbours or leave their sites."}, "notes": ["Only the neutral defect was calculated, though in a crystal with a gap a charged one may cost less.", "The values leave out spin–orbit coupling.", "The remaining notes are on the crystal's structure and ground state.", "A real form can lie above another if it is made at high pressure or temperature. DFT can also misrank two forms, as r²SCAN puts rutile above anatase, and hcp Co above bcc."], "caution": "The crystal's structure or ground state is in some doubt; see the notes after the results.", "values": {"energy_to_exchange_two_nearby_atoms_eV": null}, "structure": {"cell": {"a": 5.374, "b": 16.632, "c": 5.387}, "sites": [["Bi", "8f", 0, 0.1726, 0.4769], ["Mo", "4a", 0, 0, 0], ["O", "8e", 0.25, 0.2499, 0.25], ["O", "8e", 0.25, 0.4813, 0.25], ["O", "8f", 0, 0.1099, 0.0766]], "relaxed_in": "r²SCAN", "starting_structure": "a calculated one from the Materials Project"}, "ground_state": {"method": "r²SCAN", "program": "dft", "energy_above_hull_meV_per_atom": 59, "magnetic_order": "none"}, "notes_on_the_results": {"notes": ["Its energy isn't settled. The crystal itself has a lower form, into which the defect lets it relax. With both atoms back on their own sites, the supercell of 72 atoms relaxes to 50 meV per atom under the crystal, or 3.63 eV in all. There O has moved furthest, by 0.56 Å, and to within 0.1 Å the space group is Pc. In a supercell of 72 atoms that repeats every 10.3 Å, the calculation gave 2.07 eV for the exchange of Bi–Mo (3.85 Å). The swap is set against the supercell relaxed without it, which lies 3.63 eV under the undistorted crystal. A lone swap's energy in this crystal may be very different, so nothing here counts as a value. A learned potential (PET-OMat) finds the crystal itself ready to distort, as DFT does, so DFT started from the undistorted crystal. Other minima weren't looked for, and one may be lower.", "The remaining notes are on the crystal's structure and ground state.", "The crystal lies 59 meV per atom above another structure of this formula, a measured one (COD 9011351) in space group Pca2_1.", "In r²SCAN, a gap as narrow as this crystal's is often half the real one, or less."]}, "run_times": {"this_property": ["The learned potential PET-OMat, relaxations of a supercell with an antisite pair (72 atoms, 3 defect positions): 2.0 min on 16 vCPUs (AMD EPYC).", "r²SCAN relaxation in a fixed cell, 4 runs (72 atoms, 16 k-points): from 98 s (7 steps) to 7.6 min (28 steps) on 16 vCPUs (AMD EPYC), summing to 16 min.", "r²SCAN single point, 8 runs (72 atoms): from 74 s to 2.9 min (both of those: 16 k-points, spin-polarised) on 16 vCPUs, summing to 15 min.", "r²SCAN single point, 2 runs (18 atoms): 37 s (64 k-points) and 38 s (180 k-points) on 4 vCPUs (AMD EPYC).", "Together these used 8.9 vCPU-hours.", "Its runs, timed or not, include those on the perfect crystal."]}}